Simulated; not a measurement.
{"formula": "Tl4CdBr6", "space_group": "P4/mnc", "property": "orbital make-up of the electronic states", "method": {"name": "r²SCAN+rVV10, with Löwdin's projections of the states", "program": "our DFT code", "known_error": "In our tests on 61 crystals, our DFT code and VASP agreed within 0.05 eV on a centre and 1 point on a share nine times in ten, but another choice of orbitals often changes a share by 10 to 60% of itself, and typically moves a centre by 0.1 eV, or by 0.3 for an early metal's d and 0.7 for a metal's p."}, "notes": ["Our DFT code projects the states on free atoms' orbitals, made orthogonal by Löwdin's method, and our own script averages over energy, so counts and shares are approximate.", "A shell's centre is the mean energy of the middle 80% of its filled states, over all its element's atoms, and its marks are the means around their 10% and 90% points. Its count includes its share of the bonds, so a formally empty shell has one too.", "In our tests against measurement (in arXiv:1505.05245 and arXiv:2007.11150), r²SCAN put the d states of Zn and Cd 1.6 to 3.2 eV too high.", "Energies are from the valence-band top, and states are counted down to −17 eV. A shell may have gaps between its marks, so its centre is a mean and needn't be a level. Weight in a distant band can pull a mark far out, and the centre too.", "The shares of the highest filled and the lowest empty state are means over any states that are degenerate with them. Those within 0.3 eV can differ, since a flatter band nearby can outweigh that state.", "The rest of the states lies in shells that aren't named, such as most elements' outer s, or in no orbital, as between the atoms. Most metals' empty p shells aren't projected on, so their neighbours' counts and shares take in part of that weight.", "These states are calculated without spin–orbit coupling, which would split Br 4p and Tl 6p.", "The remaining notes are on the crystal's structure and ground state.", "Without spin–orbit coupling, the gap in r²SCAN+rVV10 of a halide of Tl or Pb is typically about 10% too narrow.", "With spin–orbit coupling a gap in r²SCAN+rVV10 is usually too narrow, so it needn't be nearer the real one than the gap without."], "values": {"filled_shells": {"Tl 6s": {"electrons_per_atom": 1.9, "centre_eV": -3.52, "lower_mark_eV": -5.0, "upper_mark_eV": -0.4}, "Tl 6p": {"electrons_per_atom": 0.9, "centre_eV": null, "lower_mark_eV": null, "upper_mark_eV": -1.1}, "Cd 4d": {"electrons_per_atom": 10.0, "centre_eV": -7.55, "lower_mark_eV": -7.6, "upper_mark_eV": -7.5}, "Br 4p": {"electrons_per_atom": 5.4, "centre_eV": -1.68, "lower_mark_eV": -3.7, "upper_mark_eV": -0.6}}, "shares_within_0.3_eV_of_the_valence_band_top_percent": {"Br 4p": 67, "Tl 6s": 30, "Tl 6p": 2, "the rest": 1}, "shares_within_0.3_eV_of_the_conduction_band_bottom_percent": {"Tl 6p": 76, "Tl 6s": 6, "Br 4p": 5, "the rest": 13}, "shares_of_the_highest_filled_state_percent": {"Br 4p": 69, "Tl 6s": 26, "Tl 6p": 4}, "shares_of_the_lowest_empty_state_percent": {"Tl 6p": 77, "Tl 6s": 6, "Br 4p": 3, "the rest": 13}}, "structure": {"cell": {"a": 8.593, "c": 9.231}, "sites": [["Tl", "8g", 0.1467, 0.6467, 0.25], ["Cd", "2a", 0, 0, 0], ["Br", "4e", 0, 0, 0.2907], ["Br", "8h", 0.1395, 0.3036, 0]], "relaxed_in": "r²SCAN+rVV10", "starting_structure": "a calculated one from the Alexandria database"}, "ground_state": {"method": "r²SCAN+rVV10", "program": "our DFT code", "energy_above_hull_meV_per_atom": 0, "magnetic_order": "none"}, "notes_on_the_results": {"notes": ["Part of Tl 6p lies far down, among the s bands, which pull its lower mark down to −14.1 eV, and can pull its centre too, which comes out at −4.30 eV, so neither is given as a value."]}, "run_times": {"this_property": ["Our DFT code, r²SCAN+rVV10 single point with density of states (22 atoms, 3×3×3 k-mesh, 294-point k-mesh for the density of states): 41 s on 16 vCPUs (Intel Xeon)."]}}